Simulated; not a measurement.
{"formula": "TiSn3O8", "space_group": "Immm", "property": "point defect", "of": {"defect": "Sb on Sn's site", "site": ["Sn", "2b", 0, 0.5, 0.5]}, "method": {"name": "HSE06 supercell at one k-point, with the atoms relaxed from where r²SCAN left them after a search in PBEsol, and corrected for its size, with r²SCAN's changes of energy in a larger supercell of 252 atoms", "program": "VASP 6.6.1, with our DFT code for the band gap and the permittivities, and pydefect 0.10.1 for the correction", "known_error": "Twenty donors' levels were 0.13 eV from measured ones on average, but the eight deeper than 0.1 eV were 0.3 off and the worst 1.2; those tests had no larger supercell and no relaxation in the hybrid."}, "notes": ["Only the nearest neighbours are listed, so longer bonds may be left out. An element's sites are numbered in the order in which the structure lists them.", "The remaining notes are on the crystal's structure and ground state.", "The gap in r²SCAN is typically 20 to 30% too narrow, by our tests."], "caution": "Some of these results are doubtful; see the notes after them.", "structure": {"cell": {"a": 6.291, "b": 6.669, "c": 6.681}, "sites": [["Ti", "2a", 0, 0, 0], ["Sn", "2b", 0, 0.5, 0.5], ["Sn", "4f", 0.2492, 0.5, 0], ["O", "4g", 0, 0.2997, 0], ["O", "4h", 0, 0.1964, 0.5], ["O", "8m", 0.2392, 0, 0.1906]], "relaxed_in": "r²SCAN", "starting_structure": "an ordered model of a disordered alloy, made by putting other elements into a structure from the Materials Project or the Crystallography Open Database and relaxing it with the learned potential PET-OMat"}, "values": {"host_band_gap_eV": 3.78, "stable_charges": [1, 0, -1], "further_charges_may_be_stable": true, "transition_levels": [{"charges": "+1/0", "above_valence_band_eV": 3.08, "below_conduction_band_eV": 0.7}, {"charges": "0/-1", "above_valence_band_eV": 3.72, "below_conduction_band_eV": 0.06}], "capture_of_a_carrier": {"charge_before": 0, "captures": "hole", "zero_phonon_line_eV": 3.08, "relaxation_energy_eV": 0.87, "mean_phonon_energy_meV": 78, "huang_rhys_factor": 11.1, "classical_barrier_to_nonradiative_capture_eV": 1.41, "emission_peak_if_radiative_eV": 2.21, "emission_width_at_300_K_eV": 0.64}}, "ground_state": {"method": "r²SCAN", "program": "our DFT code", "energy_above_hull_meV_per_atom": 28, "magnetic_order": "none"}, "notes_on_the_results": {"notes": ["Charges from +1 to −1 were calculated, in a supercell of 96 atoms whose images lie 11.3 Å apart. There, at one mean-value k-point, away from Γ, VASP relaxed 22 defect structures with PBEsol, and then, with r²SCAN, the best at each charge that the defect held. A relaxation stops, often at its first step in the second functional, once it is predicted to gain under 4 meV more in the first or 8 meV in the second, and that gain is counted. One that runs out of steps may have up to 50 meV left. The size correction (after Kumagai and Oba) uses a static permittivity of 19 to 23 by axis. Each of two sites of Sn had its own search through the charges. The numbers here are for the site Sn1, on which the defect costs least in r²SCAN, to within 0.05 eV, at a charge of 0.", "VASP then relaxed the perfect cell and four of the defect's structures in HSE06, on the same lattice. The perfect cell's atoms moved by up to 0.01 Å, which gained 0.01 eV, and the defect's structures were given the same moves beforehand. The valence-band top is the perfect cell's highest level, moved by r²SCAN's step from its k-point to the true top. The gap of 3.78 eV is HSE06's by our DFT code on r²SCAN's structure, plus the 0.02 eV by which relaxing widened it at the cell's k-point. These values leave out spin–orbit coupling, which hardly changes the ground state's gap.", "With r²SCAN, VASP also relaxed the states that are stable or nearly so in a larger supercell, of 252 atoms whose images lie 14.8 Å apart, and corrected them likewise. That changed their energies by 0.00 eV at +1, 0.00 eV at 0 and −0.07 eV at −1. HSE06 wasn't run in that cell, and its energies at those charges are given the same changes.", "As the Fermi level rises through the gap, the defect's charge goes from +1 to 0, then −1. (+1/0) lies 3.08 eV above the valence-band top and 0.70 eV below the conduction-band bottom. (0/−1) lies 3.72 eV above the valence-band top and 0.06 eV below the conduction-band bottom.", "Counting from the valence-band top, the study from r²SCAN's energies, in HSE06's gap of 3.76 eV on r²SCAN's structure, has (+1/0) at 3.02 eV. That study's energy at a charge of 0 isn't plain r²SCAN's, whose self-interaction tends to spread a carrier. The trapped electron's energy is taken from its orbital, as calculated in the same structure without that carrier.", "At a charge of +1, it has 6 O at 1.98 Å, where Sn had 6 O at 2.03 to 2.07 Å. At a charge of 0, with one unpaired electron and 89% of the atoms' spin on one Ti, it has 6 O at 1.96 to 1.99 Å, where Sn had 6 O at 2.03 to 2.07 Å. At a charge of −1, it has 6 O at 2.12 to 2.22 Å, where Sn had 6 O at 2.03 to 2.07 Å.", "The defect's own relaxation in HSE06 gained 0.01 eV at +1, 0.03 eV at 0 and 0.03 eV at −1. With self-interaction taken out, the study in r²SCAN traps an electron 0.74 eV from the conduction-band bottom, at a charge of 0. Methods can differ by half an eV or more on such a carrier, even on one structure.", "At a charge of 0 the defect can capture a hole from the valence-band top, which frees 3.08 eV. The atoms then move, by 1.2 amu^½ Å in mass-weighted distance, and give 0.87 eV to phonons, so the emission peaks at 2.21 eV. Of that relaxation, 0.27 eV is the correction for the cell's size, mostly for the ions' polarisation beyond it. The motion and its forces are only those within the cell. By the forces that set off that motion, the phonons' mean energy is 78 meV, and so the Huang–Rhys factor is 11. That makes the band 0.61 eV wide at half its height in the cold, and 0.64 eV at 300 K. The two states' parabolas cross 1.4 eV up, which is the classical barrier to capture without light. Any error in HSE06's gap passes into these energies. Stiff modes rule the phonons' mean energy, so the Huang–Rhys factor is a lower bound. In our one test, HSE06 put the emission of C in GaN 0.6 eV too low.", "The levels on the other site are only for information, and are from r²SCAN's energies in the first supercell, counted from HSE06's valence-band top. On Sn2 it costs 0.02 eV less in mid-gap, and has (+1/0) at 3.19 eV.", "No starting structure put a second electron into the first one's distortion, so a state with two may lie lower than any here, which would deepen its level or add one.", "The level (0/−1) lies so near the conduction-band bottom that the charge −1 may not be stable. In the study in r²SCAN, the last electron at a charge of −1 is bound hardly more deeply, if at all, than one that traps itself in the perfect crystal, which gains 0.31 eV with its self-interaction avoided. So it may belong or pass to the host, and that charge may not be stable. In such a compound of Ti, HSE06's gap may be too wide as well as too narrow, and the levels' depths err with it."]}, "run_times": {"this_property": ["Our DFT code, r²SCAN single point (12 atoms, 4×4×4 k-mesh): 6 s on 4 vCPUs (Intel Xeon Platinum 8375C).", "Our DFT code, HSE06 single point with band energies (12 atoms, 4×4×4 k-mesh, bands at 1 k-point): 25 s on 16 vCPUs (Intel Xeon).", "Our DFT code, r²SCAN single point with band energies (12 atoms, 5×5×5 k-mesh, bands at 4 k-points): 8 s on 4 vCPUs (Intel Xeon 6975P-C).", "Our DFT code, r²SCAN DFPT Γ-point phonons, permittivity and Born charges with their ground state (12 atoms, 108 k-points, further k-points of its own for the field's response): 29 s on 16 vCPUs (Intel Xeon).", "pydefect, finite-size charge corrections, 43 runs: 2 to 4 s each on 4 vCPUs, summing to 94 s.", "Its runs, timed or not, include those on the perfect crystal, and the semilocal search for the defect's structures."]}}